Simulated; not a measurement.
{"formula": "Na2NiV2O4F6·2H2O", "space_group": "P2_1/c", "property": "effective masses", "method": {"name": "r²SCAN+U without spin–orbit coupling or phonons, as the bare bands' conductivity masses, averaged over each edge's carriers at 300 K", "program": "The DFT code and BoltzTraP2 26.3.1"}, "notes": ["A carrier's mass is the harmonic mean over directions.", "The distance to the next band is the least at one k-point, among the states within 0.1 eV of the edge.", "A density-of-states mass is that of one band with both spins which would hold as many carriers.", "The moments are held in their order, which a real crystal may have lost at 300 K. Another order, even of nearly the same energy, can halve or double a heavy mass.", "Values are capped at 50 mₑ. A heavier mass is only rough, and the interpolation's noise can make it far too light.", "These masses can depend strongly on the U, and with the same U two codes differed by a quarter in one of our tests. Real carriers in such a crystal may hop as small polarons, which are left out.", "Coordinates of k are in the reciprocal axes of the conventional cell.", "The remaining notes are on the crystal's structure and ground state.", "In our tests on oxides of divalent Mn or Ni, the gap in r²SCAN with a U was mostly too narrow, by up to 1.8 eV.", "r²SCAN+U can choose the wrong magnetic order, or give one to a crystal that really has none."], "caution": "Some of these results are doubtful; see the notes after them.", "values": {"electron_mass_mₑ": 7.7, "electron_masses_by_direction_mₑ": {"along c": 4.2, "along a": 9.9, "along b": 19}, "electron_density_of_states_mass_mₑ": 4.6, "effective_density_of_conduction_states_at_300_K_per_cm3": 2.5e+20, "conduction_bottom_at": "zone-boundary point k = (0.5, 0, 0)", "distance_to_the_next_conduction_band_of_its_spin_eV": 0.0, "distance_to_the_conduction_bottom_of_the_other_spin_eV": 0.05, "hole_mass_mₑ": 4.8, "hole_masses_by_direction_mₑ": {"along b": 1.9, "along a": 8.6, "along c": "over 50"}, "hole_density_of_states_mass_mₑ": 5.7, "effective_density_of_valence_states_at_300_K_per_cm3": 3.4e+20, "valence_top_at": "zone-boundary point k = (0.5, 0.5, 0.5)", "distance_to_the_next_valence_band_of_its_spin_eV": 0.0, "distance_to_the_valence_top_of_the_other_spin_eV": 0.13}, "structure": {"cell": {"a": 8.148, "b": 5.217, "c": 10.263, "beta": 89.33}, "sites": [["Na", "4e", 0.4525, 0.0414, 0.8366], ["Ni", "2a", 0, 0, 0], ["V", "4e", 0.2875, 0.5314, 0.9905], ["O", "4e", 0.0447, 0.56, 0.6968], ["O", "4e", 0.1384, 0.1718, 0.5098], ["O", "4e", 0.2035, 0.6917, 0.449], ["H", "4e", -0.0072, 0.5944, 0.2579], ["H", "4e", 0.1616, 0.5687, 0.7153], ["F", "4e", 0.3216, 0.6238, 0.163], ["F", "4e", 0.3423, 0.0652, 0.3172], ["F", "4e", 0.4722, 0.2242, 0.5297]], "relaxed_in": "r²SCAN+U (U = 2.4 eV on Ni and 1 eV on V)", "starting_structure": "a calculated one from the Materials Project"}, "ground_state": {"method": "r²SCAN+U", "program": "dft", "energy_above_hull_meV_per_atom": 0, "magnetic_order": "ferromagnetic", "kind_of_order_is_decided_in_this_method": false}, "notes_on_the_results": {"notes": ["Holes, whose edge lies at the zone-boundary point k = (0.5, 0.5, 0.5): 1.95 mₑ along b, 8.56 along a and 1300 along c, with a harmonic mean of 4.76. Their density-of-states mass, that of one band with both spins which would hold as many carriers as all their valleys do, is 5.71 mₑ. Two bands of one spin meet at the edge, to within 5 meV. The other spin's edge lies about 0.13 eV lower.", "The remaining notes are on the crystal's structure and ground state.", "The magnetic order is undecided, since the lowest states are too close to rank with confidence."], "on_the_method": {"known_error": "We have no test on magnets or on bands as narrow as its electrons' and holes', whose masses depend strongly on the functional and the U, and whose real carriers often hop as small polarons."}}, "run_times": {"this_property": ["r²SCAN+U single point with band energies, 8 runs (42 atoms, 96 k-points, spin-polarised): from 37 s (bands at 2 k-points) to 1.9 min (bands at 160 k-points) on 16 vCPUs (AMD EPYC), summing to 12 min.", "BoltzTraP2, band interpolation and Boltzmann transport (42 atoms, 18 bands, 533 irreducible k-points): 6 s on 4 vCPUs (AMD EPYC).", "Together these used 3.2 vCPU-hours."]}}